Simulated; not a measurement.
{"formula": "UPt2Si2", "space_group": "C2/m", "property": "a calculation that gave no result", "of": {"calculation": "the Boltzmann equation for a magnet"}, "method": {"name": "An attempt at harmonic phonons and their coupling to each spin's electrons by linear response in PBEsol, without spin–orbit coupling, and then at the Boltzmann equation", "program": "dft"}, "notes": ["The remaining notes are on the crystal's structure and ground state.", "A partly filled 5f shell has several states in r²SCAN, and a calculation can end in one that is up to 0.1 eV per atom above the lowest, with another gap and another ranking of the magnetic orders. In our tests, r²SCAN's volumes for metals with moments on uranium ran from 4% too small to 7% too large. An order of the 5f electrons can distort a crystal far more here than it really does: in our tests it strained a cubic one by 3.5%.", "DFT can miss strong correlation in the 5f bands of uranium, so the real states at the Fermi level may be quite different.", "r²SCAN can give a metal moments that are too large, or that the real one lacks, and can choose the wrong order."], "caution": "The crystal's structure or ground state is in some doubt; see the notes after the results.", "structure": {"cell": {"a": 6.275, "b": 5.598, "c": 5.839, "beta": 121.79}, "sites": [["U", "2a", 0, 0, 0], ["Pt", "4h", 0, 0.2501, 0.5], ["Si", "4i", 0.3802, 0, 0.7632]], "relaxed_in": "r²SCAN", "starting_structure": "a calculated one from the Materials Project"}, "ground_state": {"method": "r²SCAN", "program": "dft", "energy_above_hull_meV_per_atom": 98, "magnetic_order": "antiferromagnetic"}, "notes_on_the_results": {"notes": ["No value is given. The calculation needed more memory than a run is given here. For the linear response, the crystal was first relaxed again in PBEsol, where its volume is 5.4% smaller, its cell's proportions change by 13% and its space group becomes Fmmm. The moments within its atoms' spheres are 21% below the ground state's. PBEsol treats the f electrons of U as ordinary band electrons, which is wrong where they are nearly localised.", "The remaining notes are on the crystal's structure and ground state.", "The crystal's structure is within 0.1 Å of space group Fmmm.", "The crystal's relaxation began in space group I4/mmm with 5 atoms in the primitive cell, and didn't keep that symmetry.", "The crystal lies 98 meV per atom above another structure of this formula, one built by analogy with a form of LaPt₂Ge₂, in space group P2_1/c.", "Another structure of this formula, a measured one (COD 1539520) in space group P4/nmm, lies 95 meV per atom below the crystal.", "The ground state's moments on uranium are the spins alone, without the orbital moments that spin–orbit coupling brings. The real moments on uranium, and their order, may be quite different, and in many such metals they vanish.", "Spin–orbit coupling takes the ground state's density of states at the Fermi level from 0.49 to 0.61 per eV per atom."]}, "run_times": {"this_calculation": ["PBEsol single point (20 atoms, 36 k-points, spin-polarised): 41 s on 4 vCPUs (Intel Xeon).", "PBEsol single point (20 atoms, 288 k-points, spin-polarised): 46 s on 16 vCPUs (Intel Xeon).", "PBEsol relaxation, 2 runs (20 atoms, 120 k-points, spin-polarised): 98 s (2 steps) and 9.2 min (13 steps) on 16 vCPUs (Intel Xeon).", "PBEsol DFPT electron–phonon coupling with its ground state and Boltzmann resistivity, out of memory (20 atoms, 108 k-points, 4-point q-mesh, spin-polarised): 11 h on 60 vCPUs (Intel Xeon).", "Together these used 639 vCPU-hours."]}}